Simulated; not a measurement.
{"formula": "CsCu2CoBr8", "space_group": "P-1", "property": "magnetic ground state among collinear orders", "method": {"name": "r²SCAN+U+rVV10 (U = 2.3 eV on Co)", "program": "dft", "known_error": "On oxides and halides with a U in our tests, it told rightly whether a magnet has a net moment or is an antiferromagnet in 158 of 184, missed measured ordered moments by 0.3 μB on average, and gave an order to 10 of 11 that really have none. Its competing phases and elements may have used any of our builds. Put on one zero, their energies agreed within 0.13 meV per atom in nine of ten, but about one magnetic run in fifty ended in another state."}, "notes": ["The moments are spins alone, and a site's is that within a sphere whose radius is about 0.4 of its atom's shortest bond.", "A label such as Br2 counts that element's sites, in the structure's order.", "The polarisation is averaged over about 0.1 eV.", "Moments that are too large can reverse the polarisation's sign, as they do in iron.", "The crystal's structure is within 0.1 Å of space group C2/m.", "r²SCAN binds monovalent Cu in halides too weakly against divalent Cu and the metal, by 0.3 to 0.5 eV for each Cu atom in our tests against measurement. So it makes the real CuCl, CuBr and CuI unstable, and halides with less Cu too stable.", "With a U, an order of the d orbitals can distort a crystal far more than it really does."], "caution": "Some of these results are doubtful; see the notes after them.", "structure": {"cell": {"a": 6.215, "b": 6.246, "c": 10.266, "alpha": 85.33, "beta": 85.2, "gamma": 69.72}, "sites": [["Cs", "1a", 0, 0, 0], ["Cu", "2i", 0.3687, 0.3683, 0.2994], ["Co", "1b", 0, 0, 0.5], ["Br", "2i", 0.2206, 0.7434, 0.6887], ["Br", "2i", 0.2477, 0.2485, 0.5044], ["Br", "2i", 0.2533, 0.7775, 0.3111], ["Br", "2i", 0.3351, 0.333, 0.0811]], "relaxed_in": "r²SCAN+U+rVV10 (U = 2.3 eV on Co)", "starting_structure": "a calculated one from the Alexandria database"}, "values": {"magnetic_order": "ferrimagnetic", "kind_of_order_is_decided_in_this_method": false, "net_moment_μB_per_formula_unit": 0.07, "magnetisation_T": 0.002, "site_moments_μB": {"Cu": -0.54, "Co": 2.55, "Br2": -0.1, "Br4": -0.12, "Br1": -0.13, "Br3": -0.12}, "spin_polarisation_at_fermi_level_percent": 66, "list_of_orders": [{"order": "parallel spins on Co with Cu opposed", "energy_meV_per_magnetic_atom": 0}, {"order": "spins opposed in none of the Co–Co pairs at 6.21 Å, none at 6.25 Å and all at 10.27 Å", "energy_meV_per_magnetic_atom": 0.8}, {"order": "spins opposed in half of the Co–Co pairs at 6.21 Å, half at 6.25 Å and all at 10.27 Å", "energy_meV_per_magnetic_atom": 18.4}, {"order": "spins opposed in none of the Co–Co pairs at 6.21 Å, all at 6.25 Å and all at 10.27 Å", "energy_meV_per_magnetic_atom": 25}, {"order": "spins opposed in all of the Co–Co pairs at 6.21 Å, none at 6.25 Å and all at 10.27 Å", "energy_meV_per_magnetic_atom": 31}]}, "ground_state": {"method": "r²SCAN+U+rVV10", "program": "dft", "energy_above_hull_meV_per_atom": 124}, "notes_on_the_results": {"notes": ["By their coarse meshes of k-points, the list's energies can be several meV off.", "The crystal's relaxation began in space group C2/m with 12 atoms in the primitive cell, and didn't keep that symmetry.", "The magnetic order is undecided, since the lowest states are too close to rank with confidence. The values are for one of them. Spins are opposed in all of the Co–Cu pairs at 4.11 Å and in all at 4.39 Å.", "This is the lowest state found from 19 collinear starts. The list's distances and energies, per Cu or Co atom, are from rougher runs with fewer k-points, on the structure relaxed from parallel spins. With the full k-points, and relaxed only where that promised a gain, the best other state whose large spins aren't parallel lies 0.8 meV per Cu or Co atom higher. The list leaves out further states, from +27 up.", "The electrons with a U may settle in several states, and this is the lowest that a search found in this cell. The orbitals with a U have less symmetry than the starting structure, and the atoms were free to follow. A run that starts from free atoms' orbitals, with high parallel spins, ends instead in another metallic state. That lies 31 meV per atom above the lowest state that a search of the orbitals finds, with both on a starting guess that a learned potential had relaxed and DFT hadn't.", "It isn't a half-metal: the minority spin has a gap of 2.19 eV, but the Fermi level lies 0.06 eV below it.", "The crystal comes out as a metal with its U, which suits insulators: a U favours moments, and an order of charges or orbitals that would open a gap can be missed."]}}